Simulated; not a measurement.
{"formula": "KTl2NbS4", "space_group": "Pmn2_1", "property": "Bader charges", "method": {"name": "r²SCAN+rVV10, with Bader's analysis of the density", "program": "our DFT code", "known_error": "In our tests on over 100 crystals, our DFT code's and VASP's mean charges of an element differed by 0.01 e in the median, and by about 0.3 e at most, in perchlorates, where our DFT code's match a calculation with all the electrons."}, "notes": ["Sites are numbered by element in the order of the structure's list, and are given only where an element's atoms differ by 0.05 e or more.", "A Bader charge is not an oxidation state: in a salt it's usually smaller, and in an alloy it also counts how the atoms share the space.", "Our own script averages the atoms' charges, and gives any maximum of the density on a bond between two like atoms of a non-metal or metalloid to those atoms.", "The values leave out spin–orbit coupling.", "The remaining notes are on the crystal's structure and ground state.", "The gap in r²SCAN+rVV10 is typically 20 to 30% too narrow, by our tests.", "With spin–orbit coupling a gap in r²SCAN+rVV10 is usually too narrow, so it needn't be nearer the real one than the gap without."], "values": {"mean_charges_e": {"K": 0.84, "Tl": 0.61, "Nb": 1.93, "S": -1.0}, "charges_of_unlike_sites_e": {"S1": -1.04, "S2": -0.94, "S3": -1.01}, "mean_basin_volumes_Å3": {"K": 22.6, "Tl": 32.5, "Nb": 14.7, "S": 36.2}}, "structure": {"cell": {"a": 8.629, "b": 9.369, "c": 6.21}, "sites": [["K", "2a", 0, 0.0999, 0], ["Tl", "4b", 0.1977, 0.3444, 0.4787], ["Nb", "2a", 0, 0.7897, 0.5806], ["S", "2a", 0, 0.0252, 0.4965], ["S", "2a", 0, 0.7738, 0.9489], ["S", "4b", 0.2255, 0.6759, 0.4846]], "relaxed_in": "r²SCAN+rVV10", "starting_structure": "a calculated one from the Alexandria database"}, "ground_state": {"method": "r²SCAN+rVV10", "program": "our DFT code", "energy_above_hull_meV_per_atom": 60, "magnetic_order": "none"}, "run_times": {"this_property": ["Our DFT code, r²SCAN+rVV10 single point with Bader charges (16 atoms, 72 k-points): 78 s on 4 vCPUs (Intel Xeon)."]}}